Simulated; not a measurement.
{"material": "amorphous In₅₁Ge₂₆Si₂₃ oxide", "nominal_atomic_percent": {"Ge": 9.47, "In": 18.58, "O": 63.57, "Si": 8.38}, "how_its_cells_were_made": "The learned potential PET-MAD-S 1.6 cooled 6 melts of about 97 atoms (starting temperature 3400 to 4300 K) at 76 to 94 K/ps, with its pressure corrected to DFT's, to 45% of their starting temperature, and then to 300 K in a few ps. VASP, in r²SCAN+rVV10 without spin, then relaxed each glass's atoms and volume at 0 K. Springs kept the hot anions from pairing. So fast a quench leaves more disorder than a real glass has, and the composition may really crystallise or unmix.", "cell": "Number 5 of 6. One cell's values scatter about the glass's.", "atoms_in_the_cell": {"Ge": 9, "In": 18, "O": 61, "Si": 8}, "structure": {"method": "A learned potential's quench, last relaxed in r²SCAN+rVV10 by our DFT code.", "cubic_cell_side_angstrom": 10.843, "positions_angstrom": {"Ge": [[10.2, 9.07, 5.54], [8.3, 3.59, 7.88], [7.42, 6.66, 0.83], [2.62, 1.65, 0.61], [5.48, 0.4, 1.5], [3.35, 4.85, 0.39], [4.61, 8.9, 3.6], [3.22, 0.07, 5.59], [10.14, 5.05, 0.27]], "In": [[8.86, 0.62, 7.32], [0.24, 1.4, 4.59], [8.17, 9.92, 0.77], [7.68, 7.54, 4.56], [10.07, 5.99, 7.15], [5.97, 1.44, 9.36], [3.94, 5.92, 3.87], [1.22, 7.43, 9.98], [1.76, 9.56, 2.6], [5.99, 9.53, 6.97], [1.53, 4.07, 2.56], [0.16, 0.02, 10.3], [6.84, 2.83, 4.89], [10.3, 7.41, 2.44], [6.13, 5.71, 6.57], [9.35, 2.23, 1.93], [0.41, 2.95, 9.3], [3.31, 5.98, 7.77]], "O": [[8.12, 3.48, 3.13], [10.1, 1.25, 8.81], [3.13, 5.96, 9.95], [0.03, 8.92, 3.75], [7.0, 10.43, 2.53], [5.63, 3.52, 6.48], [6.53, 0.13, 0.08], [0.54, 5.43, 9.98], [6.82, 0.33, 7.8], [8.84, 6.2, 3.38], [5.74, 7.6, 3.5], [0.88, 8.72, 6.42], [2.09, 3.54, 0.36], [9.97, 3.31, 0.23], [2.84, 10.3, 7.18], [9.07, 0.99, 3.61], [8.38, 2.54, 6.44], [0.84, 2.85, 5.93], [4.6, 9.81, 5.18], [5.82, 1.95, 2.29], [3.07, 3.86, 6.95], [6.58, 7.76, 6.23], [2.17, 4.69, 4.46], [4.27, 1.07, 0.25], [10.2, 7.39, 8.66], [10.81, 5.43, 1.86], [0.29, 2.55, 2.92], [2.46, 7.76, 8.22], [9.59, 7.36, 5.6], [7.39, 2.95, 9.19], [8.97, 9.31, 7.28], [3.94, 1.64, 5.8], [3.18, 2.42, 2.29], [4.37, 10.1, 2.31], [8.03, 5.23, 7.25], [8.62, 5.81, 10.73], [6.77, 0.78, 4.89], [5.39, 6.15, 8.5], [4.34, 2.2, 8.45], [1.73, 1.48, 9.87], [6.03, 7.3, 0.01], [6.8, 5.5, 1.97], [10.3, 0.02, 5.86], [9.64, 0.46, 0.96], [3.07, 8.09, 3.49], [4.94, 4.01, 3.55], [5.19, 8.81, 8.74], [7.58, 7.7, 8.87], [4.21, 6.2, 5.88], [4.8, 3.92, 0.77], [1.12, 9.5, 9.11], [8.37, 9.49, 4.57], [1.64, 0.28, 1.24], [0.81, 8.28, 1.05], [2.03, 0.12, 4.33], [2.95, 5.57, 1.97], [9.24, 9.46, 9.91], [1.22, 5.45, 6.81], [9.99, 4.07, 8.18], [6.98, 5.15, 4.68], [8.36, 7.99, 1.55]], "Si": [[7.81, 0.04, 3.91], [4.69, 3.13, 2.23], [4.29, 2.74, 6.96], [1.74, 4.17, 5.95], [5.99, 7.51, 9.21], [7.71, 5.04, 3.23], [8.99, 8.47, 8.67], [1.79, 9.13, 7.67]]}}, "density": {"method": "The volume that VASP's r²SCAN+rVV10 gave after the learned potential's quench.", "known_error": "It was 4% from the measured density (root mean square) in 45 oxide glasses and dense films.", "g_per_cm3": 5.11}, "thermal_conductivity": {"method": "Calculated by the harmonic theory of Allen and Feldman, in r²SCAN+rVV10 without spin, by our plane-wave PAW DFT code. That relaxed the cell's atoms again at its volume, to 0.003 eV/Å, and found its force constants by perturbation theory, at 500 eV and Γ. They were interpolated to 4×4×4 wavevectors, with the long-ranged forces of the Born charges. A mode's diffusivity sums its couplings to the others by the heat flux, and we gave that sum's delta function a Gaussian's standard deviation of 1.2 meV, which is four spacings of the lower half of the modes. The modes have Bose–Einstein statistics, and the structure is frozen at every temperature. Anharmonicity, the long free paths of sound waves, any electrons' heat and a film's interfaces are left out.", "known_error": "It usually reads low, and it failed its check on films. For about 55 bulk oxide glasses at room temperature, it gave a median 0.8 of the measured value, and 0.65 to 1.1 for eight in ten. About a quarter of those were measured as diffusivities, which we multiplied by our own heat capacities. For 19 oxide and nitride films the median was 0.8 too, but that range was 0.5 to 1.6, and it predicted the changes between one laboratory's films no better than assuming none. In–Zn and In–Ga–Zn oxides read 0.45 to 0.75, and no oxide of Hf or Zr could be checked. Other temperatures are nearly unchecked, and the cold values can be much lower still, as Si₃N₄'s was at 100 K.", "at_300_k_w_per_m_k": 0.615, "along_x_y_and_z_at_300_k_w_per_m_k": [0.592, 0.659, 0.595], "by_temperature_w_per_m_k": {"100 K": 0.378, "150 K": 0.478, "200 K": 0.542, "250 K": 0.585, "300 K": 0.615, "400 K": 0.654, "500 K": 0.677, "600 K": 0.691}}, "dielectric_response": {"method": "Perturbation theory in r²SCAN+rVV10 by our DFT code, on a shifted 2×2×2 mesh, with the ions' part from the harmonic modes at Γ. One soft mode can dominate that part in a cell.", "known_error": "These weren't themselves checked against measurements. In 356 oxide cells both constants were a median 2% above those of a method in VASP, whose static constant erred by about 25% against measured oxides. That one was 1.6 to 1.8 times too high for five of nine films with much La or Zr, and only 0.4 to 0.6 of the four highest measured constants, those of Nb₂O₅, SrTa₂O₆, LaLuO₃ and a bismuth borate.", "electronic_dielectric_constant": 3.43, "static_dielectric_constant": 10.9, "mean_born_charges_e": {"Ge": 3.42, "In": 3.25, "O": -1.89, "Si": 3.24}}, "run_times": ["r²SCAN+rVV10 relaxation, perturbation theory with a field and Allen–Feldman sums in our DFT code (96 atoms): 508 s on 16 vCPUs (AMD EPYC)."]}